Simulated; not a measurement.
{"step": "CH2CHCHCHO* + O* → CH2CHCHCO* + OH*", "face": "Ir(211)", "about": "Part of a network of reactions for the thermal atomic layer deposition of Ir on itself. The slab was cut from the crystal at rev-vdW-DF2's lattice (a = 3.859 Å), and is 8.5 Å thick, with its lowest 50% of atoms held. It has (111) terraces three atoms wide, between (100) steps. In rev-vdW-DF2's tests of this slab with Cl, CO and an adatom, a finer k-mesh than the energies' moved an energy of adsorption by up to 0.008 eV (0.4%), a wider cell (where the site was the same) by 0.009 eV (0.5%), and more held layers by 0.02 eV (1.2%), where the percentages are of those energies' mean size.", "method": "Plane-wave PAW DFT in our DFT code. rev-vdW-DF2 made the structures and vibrations, from starts that learned potentials proposed, and r²SCAN+rVV10, optB88-vdW and RPBE are single points on those structures. optB88-vdW is close kin to rev-vdW-DF2, so their agreement shows little, and RPBE has no dispersion, so it binds large fragments too weakly. A star marks what is adsorbed. Each fragment is alone in its cell on a clean face, where a film that grows is crowded and rough. Energies are electronic, with no zero-point energy unless they say so. The slab is Ir72, with its lowest 36 atoms held, in a cell of 1.09 nm² by 25 Å, with a dipole correction. Its k-mesh is 2×2 shifted for structures and 3×3 shifted for energies, which are extrapolated from a Gaussian smearing of 0.2 eV. Each energy had a search for lower electronic states. rev-vdW-DF2's also tested for a magnet, and the other methods have spin only where it found one. Wavenumbers are with the slab held still, so by the reduced mass the stretch of a bond to one of its atoms is too low, by up to about half where that atom is much the lighter. Reactants and products are each at their lowest found, and apart, from runs that aren't among those timed here. Atoms count as bonded within 1.22 times the sum of their covalent radii plus 0.1 Å, and hollows of different stacking aren't told apart.", "search": "The learned potential PET-MAD began 18 scans and 40 guesses with the bonds half made, and refined the lowest, which it also tried at 24 other places. Another learned potential climbed from 32 copies of the lowest tops. DFT tried 3 of the lowest paths, and a lower one may exist. Moves between sites and conformers are taken to be faster than the step. One calculator jumped between all these structures, which is the likely cause of any warning on its trajectory's energy.", "known_errors": ["Against 15 barriers of small molecules on Ru, Rh, Ir and NiAl, derived from measurements (three are those of functionals that match molecular beams, one of them RPBE), the mean absolute error was 0.41 eV (46% of the mean size) in rev-vdW-DF2, 0.50 (55%) in r²SCAN+rVV10, 0.35 (39%) in optB88-vdW and 0.16 (18%) in RPBE. On average rev-vdW-DF2 put the 7 from the gas 0.56 eV (77%) too low, the 5 splittings on the surface 0.29 eV (31%) too low and the 3 recombinations 0.28 eV (22%) too high. In rev-vdW-DF2, 29 differences between them of over 0.2 eV (0.87 on average) were 58% off, and 86% had the right sign. So rev-vdW-DF2 missed our pass mark (0.2 eV and 25%, with differences under 50% off and 85% right in sign). RPBE met it. Trends between faces are barely tested. No measured case had a halogen, a precursor or a large ligand, or was on Mo or a silicide.", "A random 162 steps were searched again on PET-MAD alone, about three times as hard and from another seed. In rev-vdW-DF2 its top was over 0.1 eV lower (about 14% of a typical barrier) in 24, and that much higher in 11. Only 10 of the lower ones were converged saddles that lead to the products, and those were at most 0.5 eV lower.", "As a test of the program alone, VASP made r²SCAN+rVV10 single points on the same structures for 1099 steps of smaller fragments without spin. Its barriers differed from our DFT code's by a mean 0.004 eV (0.6% of their mean size), and by at most 0.03."], "outcome": "The top is a saddle that was converged on DFT's forces, with a negative curvature along its mode. DFT relaxations from its two sides gave the structures before and after it. Those could stop at 0.05 eV/Å, so either may be a shelf and no true minimum.", "top_above_the_reactants_eV": {"rev-vdW-DF2": 2.33, "r²SCAN+rVV10": 2.46, "optB88-vdW": 2.39, "RPBE": 2.57, "range": "0.24 eV, 10% of their mean size (0.13 eV without RPBE)"}, "reaction_energy_eV": {"rev-vdW-DF2": 0.31, "r²SCAN+rVV10": 0.39, "optB88-vdW": 0.3, "RPBE": 0.18, "range": "0.21 eV, 71% of their mean size (0.09 eV without RPBE)", "signs": "agree"}, "rates": {"about": "By transition-state theory, at kT/h over the highest in free energy of the top and the two sides, with no tunnelling, diffusion or count of equivalent paths. Where two fragments meet, a constant is per site, and is to be multiplied by both coverages. The adsorbate's atoms vibrate harmonically on a rigid slab, with imaginary modes and those under 50 cm⁻¹ raised to that, which understates the entropy of what is loosely bound.", "°C": [200, 300, 400], "forward": {"rev-vdW-DF2_zero_point_change_to_the_top_eV": -0.16, "rev-vdW-DF2_prefactor_over_the_top_at_300_°C_per_s": "4.2e+12", "log10_rate_constant_per_s": {"rev-vdW-DF2": [-10.6, -6.5, -3.6], "r²SCAN+rVV10": [-11.9, -7.5, -4.5], "optB88-vdW": [-11.1, -6.9, -4.0], "RPBE": [-13.1, -8.5, -5.3], "range": [2.5, 2.0, 1.7], "range_without_RPBE": [1.3, 1.0, 0.9]}}, "backward": {"rev-vdW-DF2_zero_point_change_to_the_top_eV": -0.13, "rev-vdW-DF2_prefactor_over_the_top_at_300_°C_per_s": "8.5e+11", "log10_rate_constant_per_s": {"rev-vdW-DF2": [-8.3, -4.8, -2.3], "r²SCAN+rVV10": [-8.7, -5.1, -2.6], "optB88-vdW": [-8.9, -5.3, -2.7], "RPBE": [-12.1, -7.9, -5.0], "range": [3.8, 3.1, 2.7], "range_without_RPBE": [0.6, 0.5, 0.4]}}}, "in_rev-vdW-DF2": {"apart": {"CH2CHCHCHO*": "C to 1 Ir (×4); O to 1 Ir", "O*": "O to 2 Ir", "CH2CHCHCO*": "C to 1 Ir (×4)", "OH*": "O to 2 Ir"}, "along_the_path": {"before": {"eV_against_the_top_on_the_structures_mesh": -1.12, "parting_C8–H9_Å": 1.1, "forming_H9–O11_Å": 2.37, "bonded": "C to 1 Ir (×3); C to 2 Ir; O to 1 Ir; O to 3 Ir"}, "top": {"eV_against_the_top_on_the_structures_mesh": 0.0, "parting_C8–H9_Å": 1.49, "forming_H9–O11_Å": 1.14, "bonded": "C to 1 Ir (×4); O to 1 Ir; O to 2 Ir"}, "after": {"eV_against_the_top_on_the_structures_mesh": -0.71, "parting_C8–H9_Å": 2.61, "forming_H9–O11_Å": 0.99, "bonded": "C to 1 Ir (×4); O to 1 Ir; O to 2 Ir"}}, "at_the_top": {"bonds_to_the_slab_Å": {"C1–Ir(s)": [2.14], "C4–Ir(s)": [2.42], "C6–Ir(s)": [2.18], "C8–Ir(s)": [2.11], "O10–Ir(s)": [2.04], "O11–Ir(s)": [2.09, 2.13]}, "own_bonds_Å": {"C1–C4": 1.44, "C4–C6": 1.45, "C6–C8": 1.44, "C8–O10": 1.31}, "bader_charge_e": -0.98, "bader_charges_e": {"C1": -0.11, "C4": -0.08, "C6": -0.08, "C8": 0.45, "O10": -0.98, "O11": -0.88}, "work_function_eV": {"clean": 5.53, "with_it": 5.0}, "d_band_centre_of_the_bonded_atoms_when_clean_eV": -2.04, "largest_move_of_a_slab_atom_Å": 0.1, "wavenumbers_cm-1": "1009i 83 119 138 241 260 313 320 384 421 461 464 479 557 612 731 837 884 942 947 1012 1061 1130 1174 1217 1325 1341 1389 1441 3002 3030 3052 3083", "structure_Å": "C1 0.00 0.00 2.23; H2 -0.62 -0.79 2.67; H3 -0.24 1.01 2.57; C4 1.39 -0.29 1.99; H5 2.06 0.56 1.84; C6 2.02 -1.58 2.21; H7 1.52 -2.35 2.80; C8 3.36 -1.75 1.71; H9 4.08 -0.56 1.17; O10 4.17 -2.75 1.94; O11 4.38 0.37 0.59; Ir(s) -0.08 -0.05 0.09; Ir(s) 2.06 -1.82 0.04; Ir(s) 4.21 -3.56 0.07; Ir(s) 3.52 0.02 -1.33; Ir(s) 5.98 0.84 -0.66"}}, "run_times": ["a search for a fragment's poses with the learned potential PET-MAD (82 atoms): 564 s on 16 vCPUs (AMD EPYC).", "a search for a step's saddles with the learned potential PET-MAD (83 atoms): 1,412 s on 16 vCPUs (AMD EPYC).", "rev-vdW-DF2 search for a saddle and its ends in our DFT code, with the learned potential PET-MAD choosing the steps (83 atoms): 808 s on 16 vCPUs (AMD EPYC).", "rev-vdW-DF2 relaxation of a slab in our DFT code (72 atoms): 37 s on 16 vCPUs (AMD EPYC).", "rev-vdW-DF2 single point on a slab in our DFT code, with a search for lower electronic states, 3 runs (72 to 83 atoms): 23 to 428 s each on 16 vCPUs (AMD EPYC).", "r²SCAN+rVV10 single point on a slab in our DFT code, with a search for lower electronic states, 2 runs (72 to 83 atoms): 120 to 335 s each on 16 vCPUs (AMD EPYC, Intel Xeon).", "optB88-vdW single point on a slab in our DFT code, with a search for lower electronic states, 2 runs (72 to 83 atoms): 48 to 211 s each on 16 vCPUs (AMD EPYC, Intel Xeon).", "RPBE single point on a slab in our DFT code, with a search for lower electronic states, 2 runs (72 to 83 atoms): 37 to 46 s each on 16 vCPUs (AMD EPYC).", "searches for saddles and their ends with a learned potential, and not DFT (83 atoms): 20 s on one shared H100.", "rev-vdW-DF2 force constants of an adsorbate by finite differences in our DFT code, 2 runs (83 atoms): 722 to 812 s each on 16 vCPUs (AMD EPYC, Intel Xeon)."]}